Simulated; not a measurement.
{"formula": "LaC6N9", "space_group": "Cmcm", "property": "surface energy and band edges", "of": {"face": "(0 0 1)", "termination": "N, with 2 C at 0.62 Å beneath it as cut"}, "method": {"name": "r²SCAN on a slab, with HSE06 for the band edges that are marked so", "program": "dft", "known_error": "In our tests on ten faces, ionisation energies were on average 0.4 eV off in HSE06 and 0.8 in r²SCAN, and up to 1.1 and 1.7 too low (MgO), and seven faces' affinities 0.3 and 0.4 eV off on average, and up to 0.9 and 1.2; the surface energy is untested."}, "notes": ["The band edges are the crystal's own, and leave out the face's states in the gap.", "The cut isn't flat, but goes round some atoms.", "The cut breaks 4.3 La–N (2.91 Å) bonds per nm², for the two new faces together.", "The slab is bare and stoichiometric. A learned potential (PET-OMat) chose its cut and starting positions, from which r²SCAN relaxed it, with its middle held. A reconstruction may have been missed.", "The remaining notes are on the crystal's structure and ground state.", "The gap in r²SCAN is typically 20 to 30% too narrow, by our tests."], "caution": "Some of these results are doubtful; see the notes after them.", "values": {"surface_energy_J_per_m2": 0.1, "ionisation_energy_eV": 7.27, "electron_affinity_eV": 3.16, "ionisation_energy_hse06_eV": 7.84, "electron_affinity_hse06_eV": 2.82, "gap_at_face_eV": 3.91, "filled_surface_states_above_valence_top_eV": 0.21, "tensile_surface_stress_averaged_over_directions_N_per_m": 0.3, "outer_atoms_move_out_from_slab_middle_A": {"N": -0.37}}, "structure": {"cell": {"a": 7.965, "b": 11.714, "c": 10.372}, "sites": [["La", "4c", 0, 0.2131, 0.25], ["C", "8g", 0.1408, 0.9137, 0.25], ["C", "16h", 0.1418, 0.3556, 0.5497], ["N", "4c", 0, 0.9696, 0.25], ["N", "8f", 0, 0.3412, 0.0098], ["N", "8g", 0.2284, 0.3692, 0.25], ["N", "16h", 0.225, 0.1349, 0.0949]], "relaxed_in": "r²SCAN", "starting_structure": "a calculated one from the Materials Project", "slab": {"atoms": 64, "thickness_A": 20.7, "surface_cell": {"a": 7.08, "b": 7.08, "gamma": 111.6}}}, "ground_state": {"method": "r²SCAN", "program": "dft", "energy_above_hull_meV_per_atom": 279, "magnetic_order": "none"}, "notes_on_the_results": {"notes": ["The face is weakly bound and r²SCAN lacks long-range dispersion forces, so its surface energy may be too low."]}, "run_times": {"this_property": ["The learned potential PET-OMat, first guess at the structure, which DFT may not use (32 atoms): 13 s on 4 vCPUs (AMD EPYC).", "The learned potential PET-OMat, screening and relaxations of candidate slabs, 3 runs (at most 128 atoms): from 4.3 min (1 face) to 22 min (13 faces) on 16 vCPUs (AMD EPYC), summing to 31 min.", "r²SCAN relaxation in a fixed cell, 6 runs (cell with vacuum): from 18 s (32 atoms, 9 k-points, 10 steps) to 1.7 min (128 atoms, 9 k-points, 11 steps) on 16 vCPUs (AMD EPYC), summing to 4.7 min.", "r²SCAN single point, 5 runs (32 atoms): from 10 s (3×3×3 k-mesh) to 18 s (45 k-points) on 4 vCPUs (AMD EPYC), summing to 68 s.", "r²SCAN single point, 7 runs (cell with vacuum): from 11 s (64 atoms, 4 k-points) to 39 s (128 atoms, 9 k-points) on 16 vCPUs (AMD EPYC), summing to 2.6 min.", "r²SCAN single point with band energies, 3 runs (cell with vacuum): from 22 s (64 atoms, 9 k-points, bands at 13 k-points) to 85 s (128 atoms, 9 k-points, bands at 15 k-points) on 16 vCPUs (AMD EPYC), summing to 2.7 min.", "r²SCAN single point with band energies, 2 runs (32 atoms, bands at 1 k-point): 11 s (16 k-points) and 11 s (18 k-points) on 4 vCPUs (AMD EPYC).", "HSE06 single point with band energies (32 atoms, 16 k-points, bands at 3 k-points): 19 s on 16 vCPUs (AMD EPYC).", "HSE06 single point, 3 runs (cell with vacuum): from 18 s (32 atoms, 4 k-points) to 72 s (96 atoms, 2 k-points) on 16 vCPUs (AMD EPYC), summing to 2.5 min.", "Together these used 12 vCPU-hours.", "These runs were for 3 cuts of its faces together."]}}